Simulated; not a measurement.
{"formula": "CuZnF5", "space_group": "C2/c", "property": "refractive index and optical absorption", "method": {"name": "r²SCAN by independent particles, moved to HSE06's gap, without excitons, local fields, phonons or spin–orbit coupling", "program": "dft", "known_error": "We have no test on magnets, and in our tests on 54 other crystals with direct gaps over 1.2 eV, it missed the refractive index measured below the gap by 3% on average."}, "notes": ["The onsets share the error of HSE06's gap. In our tests on 44 magnetic insulators of 3d metals, HSE06 missed the measured gap, mostly an edge of absorption, by 0.7 eV on average, and was usually too wide.", "The remaining notes are on the crystal's structure and ground state.", "r²SCAN can choose the wrong magnetic order, or give one to a crystal that really has none."], "caution": "Some of these results are doubtful; see the notes after them.", "values": {"refractive_index_at_long_wavelengths": 1.83, "electronic_permittivity": 3.36, "refractive_index_at_589_nm": 1.95, "refractive_index_at_589_nm_by_polarisation": {"at 43° from b": 1.86, "at 43° from c": 1.92, "nearly perpendicular to the bc plane": 2.06}, "birefringence_at_long_wavelengths": 0.14, "birefringence_at_589_nm": 0.195, "abbe_number": 8.2, "onset_of_direct_absorption_at_1_per_μm_eV": 3.16, "onset_above_band_gap_eV": 0.16, "onset_of_direct_absorption_at_10_per_μm_eV": 3.5, "direct_absorption_at_589_nm_per_μm": 0, "efficiency_of_an_ideal_solar_cell_0.5_μm_thick_by_direct_absorption_percent": 3.5}, "structure": {"cell": {"a": 8.291, "b": 6.092, "c": 7.221, "beta": 115.63}, "sites": [["Cu", "4a", 0, 0, 0], ["Zn", "4e", 0, 0.4706, 0.25], ["F", "4e", 0, 0.0938, 0.25], ["F", "8f", 0.026, 0.3019, 0.9673], ["F", "8f", 0.2468, 0.0465, 0.6349]], "relaxed_in": "r²SCAN", "starting_structure": "a guess, made by putting other elements into another crystal's structure, and relaxing or resizing it with learned potentials"}, "ground_state": {"method": "r²SCAN", "program": "dft", "energy_above_hull_meV_per_atom": 41, "magnetic_order": "antiferromagnetic"}, "notes_on_the_results": {"notes": ["Every transition is moved up by 1.98 eV, which makes the least direct gap 3.00 eV, as in HSE06. That is also its band gap.", "The transition across r²SCAN's least direct gap is weak: its Kane energy 2|p|²/m is 0.03 eV, as a mean over polarisations. No transition at that point up to 3.0 eV higher has a mean Kane energy of 1 eV.", "Some polarisation reaches 1 per μm at 3.01 eV, and at 3.32 eV all of them do, a spread of 0.30 eV. The first polarisation lies at 38° from b and the last at 39° from a, 69° apart.", "Up to 10 eV, the mean ε₂, smoothed by 0.1 eV, has peaks of 6.2 at 4.0 eV, 2.2 at 5.8 eV, 0.77 at 7.5 eV and 0.38 at 8.6 eV.", "Sunlight (AM1.5G) offers 1.9 mA/cm² above the band gap of 3.00 eV, of which a film 500 nm thick on a mirror, with no reflection at its front, absorbs 1.4. With only the radiative loss of a perfect absorber with that gap, a film's efficiency would be 3.5%. That is as uncertain as the absorption near the edge.", "The shift exceeds the gap that it corrects, so the strength of the absorption near the edge is uncertain. Where that absorption is strong, the index is uncertain too, even at long wavelengths. In a magnet one shift for all transitions is crude, and those within an ion's own shell, which colour many such crystals, are missing. Its magnetic order, with its orbitals, has less symmetry than the given structure, and so adds to any difference between polarisations. Domains, or warmth, would average that part out.", "The remaining notes are on the crystal's structure and ground state.", "In its magnetic order, a distortion strains the crystal by up to 1.2% and shifts atoms by up to 0.09 Å, which is averaged out in the structure that is given.", "Without a U, the gap in r²SCAN of a compound with moments on an open d shell can be several times too narrow."]}, "run_times": {"this_property": ["HSE06 single point with band energies (28 atoms, 24 k-points, bands at 6 k-points, spin-polarised): 2.5 min on 16 vCPUs (Intel Xeon).", "r²SCAN single point with independent-particle optics (28 atoms, 120 k-points, 60-point k-mesh for the optics, 207 bands, k·p interpolation between the k-points, spin-polarised): 2.9 min on 16 vCPUs (Intel Xeon).", "r²SCAN single point with independent-particle optics (28 atoms, 120 k-points, 1 k-point for the optics, 35 empty bands, spin-polarised): 2.5 min on 16 vCPUs (Intel Xeon).", "Together these used 2.1 vCPU-hours."]}}